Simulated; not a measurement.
{"formula": "C10H6N2O6Re2", "space_group": "P2_1/m", "property": "refractive index and optical absorption", "method": {"name": "r²SCAN+rVV10 by independent particles, moved to HSE06's gap, without excitons, local fields, phonons or spin–orbit coupling", "program": "dft", "known_error": "In our tests on three crystals of molecules or rare-gas atoms the refractive index was 6 to 9% too high, partly because their relaxed cells are denser than the measured ones."}, "notes": ["If p, d or f levels of Re form a band edge, spin–orbit coupling mixes them, which can brighten a weak or forbidden transition, though not one that parity forbids, and can shrink the spread between polarisations.", "The onsets rest on HSE06's gap, which is too narrow in such crystals, and leave out excitons, which lower a real edge and so take back much of that error, or reverse it. In our two tests, that gap lay 0.3 and 0.4 eV above the measured edge of absorption.", "The remaining notes are on the crystal's structure and ground state.", "In a crystal of molecules, the gap in r²SCAN+rVV10 was typically 35 to 45% narrower than by G₀W₀ in our tests."], "caution": "Some of these results are doubtful; see the notes after them.", "structure": {"cell": {"a": 5.475, "b": 15.452, "c": 7.844, "beta": 100.26}, "sites": [["Re", "4f", 0.1466, 0.1592, 0.2596], ["C", "4f", 0.0169, 0.1317, 0.4646], ["C", "4f", 0.0811, 0.5824, 0.876], ["C", "4f", 0.3829, 0.0656, 0.3024], ["C", "4f", 0.369, 0.1634, 0.9092], ["C", "4f", 0.4651, 0.2055, 0.7786], ["O", "4f", 0.0624, 0.6159, 0.4119], ["O", "4f", 0.2252, 0.5403, 0.9653], ["O", "4f", 0.5222, 0.009, 0.3234], ["N", "4f", 0.2881, 0.2065, 0.0346], ["H", "2e", 0.3507, 0.25, 0.3655], ["H", "2e", 0.9226, 0.25, 0.2027], ["H", "4f", 0.3574, 0.0938, 0.9161], ["H", "4f", 0.4657, 0.6677, 0.3188]], "relaxed_in": "r²SCAN+rVV10", "starting_structure": "a measured one from the Crystallography Open Database"}, "values": {"refractive_index_at_long_wavelengths": 2.04, "electronic_permittivity": 4.15, "refractive_index_at_589_nm": 2.17, "refractive_index_at_589_nm_by_polarisation": {"at 32° from a": 1.99, "along b": 2.14, "at 21° from c": 2.37}, "birefringence_at_long_wavelengths": 0.255, "birefringence_at_589_nm": 0.376, "abbe_number": 7.5, "onset_of_direct_absorption_at_1_per_μm_eV": 2.86, "onset_above_band_gap_eV": 0.02, "onset_of_direct_absorption_at_10_per_μm_eV": 3.15, "direct_absorption_at_589_nm_per_μm": 0, "efficiency_of_an_ideal_solar_cell_0.5_μm_thick_by_direct_absorption_percent": 5.0}, "ground_state": {"method": "r²SCAN+rVV10", "program": "dft", "energy_above_hull_meV_per_atom": 320, "magnetic_order": "none"}, "notes_on_the_results": {"notes": ["Every transition is moved up by 0.73 eV, which makes the least direct gap 2.85 eV, as in HSE06. That is also its band gap, to within 0.02 eV.", "The transition across r²SCAN+rVV10's least direct gap, at Γ, is weak: its Kane energy 2|p|²/m is 0.02 eV, as a mean over polarisations. That is summed over the 2 transitions within about 0.03 eV of the lowest. The first transition at that point whose mean Kane energy is 1 eV or more lies 1.88 eV higher.", "Some polarisation reaches 1 per μm at 2.85 eV, and at 3.18 eV all of them do, a spread of 0.33 eV. The first polarisation lies at 12° from c and the last along b, 90° apart.", "Up to 10 eV, the mean ε₂, smoothed by 0.1 eV, has 6 peaks, of which the lowest in energy and the most prominent are 6.2 at 3.2 eV, 3.4 at 4.7 eV, 3.4 at 5.2 eV and 7.5 at 5.9 eV.", "Sunlight (AM1.5G) offers 2.8 mA/cm² above the band gap of 2.84 eV, of which a film 500 nm thick on a mirror, with no reflection at its front, absorbs 2.1. With only the radiative loss of a perfect absorber with that gap, a film's efficiency would be 5.0%.", "Spin–orbit coupling, which is left out, narrows the least direct gap by 0.07 eV, and may move the onsets by as much.", "The remaining notes are on the crystal's structure and ground state.", "Its volume ends 7% smaller than in the measured structure from which it began. The calculation leaves out thermal and zero-point expansion."]}, "run_times": {"this_property": ["HSE06 single point with band energies (52 atoms, 18 k-points, bands at 7 k-points): 57 s on 32 vCPUs (Intel Xeon).", "r²SCAN+rVV10 single point with independent-particle optics (52 atoms, 30 k-points, 287 bands, k·p interpolation between the k-points): 31 s on 16 vCPUs (AMD EPYC).", "r²SCAN+rVV10 single point with independent-particle optics (52 atoms, 30 k-points, 1 k-point for the optics, 91 empty bands): 25 s on 16 vCPUs (AMD EPYC).", "Together these used 45 vCPU-minutes."]}}